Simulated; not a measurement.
{"formula": "Nb3B4", "space_group": "Immm", "property": "electron–phonon coupling and superconductivity", "method": {"name": "Harmonic phonons and their coupling to the electrons by linear response in r²SCAN, without spin–orbit coupling, and then the isotropic Eliashberg equations, with an assumed μ* of 0.13, the conventional value (arXiv:cond-mat/9604124), which we take at the phonons' root mean square energy", "program": "dft", "known_error": "In our tests on 39 superconductors it gave 0.3 to 5.5 times the measured transition temperature, and typically 1.3 times, on 20 its λ was typically 1.5 times the value inferred from experiment, and a few metals that hardly superconduct, or don't, got transitions of up to 12 K."}, "notes": ["The mesh of phonons stands for a supercell 13 Å wide. The electrons' smearing of 0.4 eV, with which the phonons were calculated, can hide a weak charge-density wave. For the sums over the Fermi surface, the phonons and their coupling were interpolated onto a much denser mesh.", "A transition temperature of zero means that none was found down to 0.1 K.", "Our own script gets the gap at 0 K, which is Δ and not 2Δ, from the isotropic transition by Mitrović's fit, the coherence length from that gap, and the penetration depth from λ and the plasma energy, as means over directions for a crystal without defects."], "caution": "Some of these results are doubtful; see the notes after them.", "structure": {"cell": {"a": 3.145, "b": 3.302, "c": 14.096}, "sites": [["Nb", "2a", 0, 0, 0], ["Nb", "4j", 0.5, 0, 0.185], ["B", "4i", 0, 0, 0.4358], ["B", "4j", 0.5, 0, 0.3678]], "relaxed_in": "r²SCAN", "starting_structure": "a calculated one from the Materials Project"}, "values": {"electron_phonon_coupling_lambda": 0.35, "lambda_by_the_element_that_moves": {"Nb": 0.24, "B": 0.11}, "three_lowest_branches_share_of_lambda_percent": 25, "most_strongly_coupled_share_of_the_zone_that_gives_half_of_lambda_percent": 42, "superconducting_temperature_K": 0.21, "superconducting_temperature_at_other_mu_star_K": {"0.10": 0.66, "0.16": 0}, "superconducting_temperature_anisotropic_K": 0.26, "superconducting_temperature_by_mcmillans_formula_K": 0.24, "superconducting_temperature_by_allen_and_dynes_formula_K": 0.24, "superconducting_gap_meV": 0.031, "london_penetration_depth_nm": 39, "coherence_length_nm": 3500, "sommerfeld_coefficient_with_phonon_enhancement_mJ_per_K2_per_mol_of_formula_units": 6.1, "states_of_both_spins_at_fermi_level_per_eV_per_atom": 0.27, "plasma_energy_eV": 5.8, "root_mean_square_fermi_speed_1e6_m_per_s": 0.71, "coupling_weighted_logarithmic_mean_phonon_energy_meV": 36, "coupling_weighted_root_mean_square_phonon_energy_meV": 46, "lambda_times_mean_square_phonon_energy_meV2": 760, "phonon_energy_below_which_half_of_lambda_lies_meV": 30, "highest_phonon_energy_meV": 94}, "ground_state": {"method": "r²SCAN", "program": "dft", "energy_above_hull_meV_per_atom": 0, "magnetic_order": "none"}, "notes_on_the_results": {"notes": ["The anisotropic transition temperature is from equations that let the gap vary over the Fermi surface, and follow the density of states away from the Fermi level. At a quarter of that temperature, the middle 90% of the states at the Fermi level have gaps of 0.028 to 0.049 meV, a spread of 55% of their mean. With a transition under 1 K, that spread is unsure, and isn't among the values.", "With an eighth of the points on the mesh for the Fermi surface, λ comes out 3% higher, and the transition within 0.1 K. The full mesh's density of states is within 3% of the converged one. The phonons' own mesh wasn't refined. The phonons were calculated directly at none of the wavevectors that would double the primitive cell, so an instability there could be missed."]}, "run_times": {"this_property": ["r²SCAN single point, 2 runs (7 atoms): 5 s (147 k-points) and 13 s (1,296 k-points) on 4 vCPUs (AMD EPYC).", "r²SCAN relaxation (7 atoms, 512 k-points, 4 steps): 14 s on 4 vCPUs (AMD EPYC).", "r²SCAN DFPT electron–phonon coupling with its ground state, Boltzmann resistivity and Eliashberg equations (7 atoms, 200 k-points, 25-point q-mesh, 5,400-point fine k- and q-mesh): 64 min on 16 vCPUs (AMD EPYC).", "Together these used 17 vCPU-hours."]}}